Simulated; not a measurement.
{"formula": "NaTlMgBr6", "space_group": "P-31c", "property": "Bader charges", "method": {"name": "r²SCAN+rVV10, with Bader's analysis of the density", "program": "our DFT code", "known_error": "In our tests on over 100 crystals, our DFT code's and VASP's mean charges of an element differed by 0.01 e in the median, and by about 0.3 e at most, in perchlorates, where our DFT code's match a calculation with all the electrons."}, "notes": ["A Bader charge is not an oxidation state: in a salt it's usually smaller, and in an alloy it also counts how the atoms share the space.", "Our own script averages the atoms' charges, and gives any maximum of the density on a bond between two like atoms of a non-metal or metalloid to those atoms.", "The values leave out spin–orbit coupling.", "The remaining notes are on the crystal's structure and ground state.", "The gap of a halide in r²SCAN+rVV10 is typically 25 to 35% too narrow, by our tests."], "values": {"mean_charges_e": {"Na": 0.88, "Tl": 1.18, "Mg": 1.71, "Br": -0.63}, "mean_basin_volumes_Å3": {"Na": 9.8, "Tl": 19.4, "Mg": 5.9, "Br": 38.0}}, "structure": {"cell": {"a": 6.876, "c": 12.892}, "sites": [["Na", "2b", 0, 0, 0], ["Tl", "2c", "1/3", "2/3", 0.25], ["Mg", "2d", "2/3", "1/3", 0.25], ["Br", "12i", 0.0108, 0.3602, 0.6292]], "relaxed_in": "r²SCAN+rVV10", "starting_structure": "a calculated one from the Alexandria database"}, "ground_state": {"method": "r²SCAN+rVV10", "program": "our DFT code", "energy_above_hull_meV_per_atom": 13, "magnetic_order": "none"}, "run_times": {"this_property": ["Our DFT code, r²SCAN+rVV10 single point with Bader charges (18 atoms, 75 k-points): 25 s on 4 vCPUs (Intel Xeon)."]}}